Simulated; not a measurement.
{"material": "A stack of WSe₂, MoSe₂ and WSe₂, from the bottom, stacked as AbA BcB CaC", "series": ["A stack of WSe₂, MoSe₂ and WSe₂, from the bottom: the stacking changes"], "method": "Plane-wave PAW DFT in VASP, with static nuclei and a dipole correction, for a free-standing stack. It's relaxed in r²SCAN+rVV10 at 380 eV and 12×12 k-points, and again in each of rev-vdW-DF2, optB86b-vdW and LDA, on that method's own lattice. The layers are strained to one lattice, at which their tensions cancel, so there is no moiré. HSE06-D3(BJ) gives single points on the r²SCAN+rVV10 structures, at 350 eV and 9×9 k-points. Levels are generalised Kohn–Sham ones, on the mesh and the lines of symmetry, or for HSE06 on its mesh and at the main method's edges and valleys. Spin–orbit coupling is left out unless it's named, and starts with spin were tried in r²SCAN+rVV10. Each layer's type of structure is assumed, and it may never have been made in that form. The stacking is chosen, and keeps its threefold symmetry. It needn't be the lowest. The FFT grids are set by hand, so that compared runs share them, and VASP warns wherever one is under its accurate size.", "definitions": "A stacking's letters are its planes' sites from the bottom, with capitals for the anions and a space between layers. Two layers are parallel if the sites run the same way from the first plane of each to its second. The binding energy is against the layers alone on the same lattice, per area of one interface, and a spacing is between the facing planes of atoms. The potential's step is the electrostatic potential in the vacuum above less that below, and so is positive where the dipole points up. An electron's vacuum level is that much higher below than above. The polarisation is the dipole per area, which is ε₀ times the step. The moved electrons are those that cross the middle of a gap as the layers are put together.", "known_errors": ["Against measurements, r²SCAN+rVV10's mean absolute error, as a share of their mean, is 16% for the steps of BN's and four dichalcogenides' parallel stacks of 2 to 6 layers (chiefly Wang et al., arXiv:2108.07659, and Cao et al., arXiv:2407.20303; 14 values, mostly too low; 18% in changes between like cases, with 13 of 16 the right way; mark met); 0.3% for hexagonal layers' lattice constants, against their bulk crystals' (11 values, mostly too high; 2.2% in changes between like cases, with 53 of 53 the right way; mark met); 1.6% for the distances between layers' middles, against their bulk crystals' (13 values, mostly too high; 3.4% in changes between like cases, with 67 of 67 the right way; mark met). The marks are our own, and were set beforehand.", "r²SCAN+rVV10's steps are 10% off measured ones in bilayers and 20% in thicker stacks, for BN and dichalcogenides. It puts MoS₂'s above those of WS₂, MoSe₂ and WSe₂, where the one study of all four puts it lowest.", "The LDA has no long-range dispersion. Its binding energies in an early sample of bilayers differ from r²SCAN+rVV10's by 34% (144 cases, mostly below, and 50% at worst).", "Band edges and gaps weren't checked against measurements. These methods' gaps, HSE06's included, are usually under a free layer's quasiparticle gap."], "layers": [{"layer": "WSe₂", "structure": "trigonal prismatic (H)", "r²SCAN+rVV10": {"own_lattice_constant_A": 3.303, "strain_percent": -0.01, "size_of_its_own_step_V": 0.0}}, {"layer": "MoSe₂", "structure": "trigonal prismatic (H)", "r²SCAN+rVV10": {"own_lattice_constant_A": 3.302, "strain_percent": 0.02, "size_of_its_own_step_V": 0.0}}], "each_layer_against_the_one_below": ["parallel", "parallel"], "lattice_constant_A": {"r²SCAN+rVV10": 3.303, "rev-vdW-DF2": 3.297, "optB86b-vdW": 3.295, "LDA": 3.25}, "binding_energy_meV_per_A2": {"r²SCAN+rVV10": 21.64, "LDA": 12.8}, "spacings_from_the_bottom_A": {"r²SCAN+rVV10": [3.265, 3.271], "rev-vdW-DF2": [3.166, 3.172], "optB86b-vdW": [3.179, 3.186], "LDA": [3.056, 3.066]}, "potential's_step_mV": {"r²SCAN+rVV10": -96.4, "rev-vdW-DF2": -107.9, "optB86b-vdW": -102.7, "LDA": -135.3, "HSE06-D3(BJ)": -91.4}, "methods_agree_on_its_sign": "yes", "polarisation_pC_per_m": {"r²SCAN+rVV10": -0.854, "rev-vdW-DF2": -0.955, "optB86b-vdW": -0.909, "LDA": -1.198, "HSE06-D3(BJ)": -0.809}, "electrons_moved_up_across_each_gap_1e12_per_cm2": {"r²SCAN+rVV10": [2.42, 0.46]}, "gap_eV": {"r²SCAN+rVV10": 1.218, "rev-vdW-DF2": 1.086, "rev-vdW-DF2 with spin–orbit coupling": 0.891, "optB86b-vdW": 1.111, "LDA": 1.018, "HSE06": 1.598}, "valence_and_conduction_edges_against_the_vacuum_above_eV": {"r²SCAN+rVV10": [-5.241, -4.023], "rev-vdW-DF2": [-5.241, -4.155], "rev-vdW-DF2 with spin–orbit coupling": [-5.085, -4.194], "optB86b-vdW": [-5.204, -4.093], "LDA": [-5.218, -4.2], "HSE06": [-5.434, -3.837]}, "their_places": {"r²SCAN+rVV10": ["Γ, with 16%, 50% and 34% on the layers from the bottom", "K, with 0%, 100% and 0% on the layers from the bottom"], "rev-vdW-DF2 with spin–orbit coupling": ["K, with 0%, 1% and 99% on the layers from the bottom", "0.56 of the way from Γ to K, with 30%, 57% and 14% on the layers from the bottom"], "HSE06": ["Γ, with 17%, 49% and 34% on the layers from the bottom", "K, with 0%, 100% and 0% on the layers from the bottom"]}, "r²SCAN+rVV10_structure": {"cell_A": [[2.8604, -1.6514, 0.0], [2.8604, 1.6514, 0.0], [0.0, 0.0, 31.0]], "fractional_positions": {"Se": "0.0000 0.0000 0.2335; 0.0000 0.0000 0.3410; 0.3333 0.3333 0.4464; 0.3333 0.3333 0.5535; 0.6667 0.6667 0.6590; 0.6667 0.6667 0.7666", "W": "0.3333 0.3333 0.2872; 0.0000 0.0000 0.7128", "Mo": "0.6667 0.6667 0.4999"}}, "run_times": ["r²SCAN+rVV10 relaxation in VASP, 8 runs (3 atoms): 38 to 112 s each on 8 vCPUs (AMD EPYC).", "r²SCAN+rVV10 relaxation in VASP, 5 runs (3 to 9 atoms): 89 to 340 s each on 16 vCPUs (AMD EPYC, Intel Xeon).", "r²SCAN+rVV10 single point and bands in VASP (9 atoms): 177 s on 16 vCPUs (AMD EPYC).", "rev-vdW-DF2 relaxation in VASP, 11 runs (3 to 9 atoms): 27 to 271 s each on 8 vCPUs (AMD EPYC, Intel Xeon).", "rev-vdW-DF2 single point and bands in VASP (9 atoms): 130 s on 16 vCPUs (AMD EPYC).", "rev-vdW-DF2 single point and bands with spin–orbit coupling in VASP (9 atoms): 307 s on 32 vCPUs (AMD EPYC).", "optB86b-vdW relaxation in VASP, 11 runs (3 to 9 atoms): 34 to 375 s each on 8 vCPUs (AMD EPYC, Intel Xeon).", "optB86b-vdW single point and bands in VASP (9 atoms): 97 s on 16 vCPUs (AMD EPYC).", "LDA relaxation in VASP, 11 runs (3 to 9 atoms): 19 to 281 s each on 8 vCPUs (AMD EPYC).", "LDA single point and bands in VASP (9 atoms): 89 s on 16 vCPUs (AMD EPYC).", "r²SCAN+rVV10 single points with spin in VASP (9 atoms): 582 s on 16 vCPUs (Intel Xeon).", "r²SCAN+rVV10 single points of the layers, together and alone, in VASP (9 atoms): 256 s on 16 vCPUs (AMD EPYC).", "HSE06-D3(BJ) single point in VASP (9 atoms): 1,949 s on 32 vCPUs (Intel Xeon)."]}